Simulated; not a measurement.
{"material": "amorphous SiO₂/largely crystalline HfO₂ with an oxide layer of 75% V and 25% W", "family": "dipole layers between amorphous silica and largely crystalline hafnia", "design": {"dopant": "W", "codopant": "V", "share": 75}, "added_cations_1e14_per_cm2": {"V": 5.44, "W": 1.81}, "method": "Learned potentials made this structure. NEP89 quenched the two films, and PET-MAD relaxed them, and then, with every mass set to 25 u, melted the middle of the stack at 5000 K, held it at 3200 K for 4.5 ps, cooled it to 1400 K in 9 ps and then to 100 K, and relaxed it. r²SCAN at 500 eV (PAW, Γ point, dipole correction) then relaxed it for up to 12 steps, towards 0.12 eV/Å. Atoms tagged 0 stayed where the potentials put them, and those tagged 2 moved as one body. The undoped stacks' and crystalline oxides' values were calculated beforehand in the DFT code, with the same PAW files. A threshold shift is the vacuum step of a blank, which is the same stack with a layer of HfO₂, less this stack's.", "check_against_measurements": "This method missed its check: for six elements, differences between mean shifts were 0.32 V off, where 0.25 was allowed and predicting no change gives 0.44. That supports a large change's direction, and not its size. The other quantities are unchecked. No measured shift was compared for V. No measured shift was compared for W.", "limits": "There is no silicon channel, gate metal or fixed charge, and the layer was put at the interface by hand. The potentials have no explicit long-range electrostatics. PET-MAD's energies favour large dipoles more than r²SCAN's do, so it probably exaggerates differences between layers. The slab's free faces can set its gap. The melt's height is fixed by an assumed volume for each oxide, which the added thickness mostly repeats.", "note": "This is one small glass. Its step scatters from glass to glass by 0.6 to 1.2 V, depending on the layer, so only the mean of many is a prediction. A state's shares are as the DFT code divides it among the atoms, and another division would give other shares.", "zero_of_the_shifts": "The blank only adds HfO₂ to HfO₂, which should shift nothing, yet its vacuum step lies 0.26 ± 0.05 V from that of the stack with no layer, for an unknown cause. So the zero of these shifts is unsure by about that much, and those from the blank were mostly more negative than the measured ones. This layer's mean shift is negative from the blank and positive from the stack with no layer, so the calculation doesn't show which way it moves a threshold.", "threshold_shift_of_all_cells_V": {"mean": -0.19, "standard_error": 0.072, "cells": 119, "mean_from_the_stack_with_no_layer": 0.081}, "r2SCAN": {"vacuum_step_hafnia_less_silica_eV": -1.356, "slab_gap_eV": 1.931, "highest_filled_state_shares": {"Si": 0.0, "O": 0.95, "Hf": 0.03, "V": 0.01, "W": 0.0}, "lowest_empty_state_shares": {"Si": 0.0, "O": 0.24, "Hf": 0.02, "V": 0.74, "W": 0.0}, "threshold_shift_V": -0.51, "largest_force_left_eV_per_angstrom": 0.104, "dopants": {"V": {"effective_coordination_number": 3.64, "oxygen_bond_angstrom": 1.705, "share_of_its_oxygens_on_Si": 0.38, "share_of_its_oxygens_on_Hf": 0.42}, "W": {"effective_coordination_number": 4.48, "oxygen_bond_angstrom": 1.833, "share_of_its_oxygens_on_Si": 0.33, "share_of_its_oxygens_on_Hf": 0.44}}, "Si_O_Si_bridges": 42, "oxygens_on_one_Si": 12, "O_O_bonds": 0}, "structure_from_the_learned_potentials": {"cell_angstrom": [10.5, 10.5, 30.0], "elements": "Si O O O O Si O Si O O O O O O O O Si O O O O Si Si O Si Si Si Si O O O O O O O O O Si O O O Si Si O O O Si O Si Si Si Si O O Si O O O O O O O Si Si O O Si Si O Si O O O O O O O Hf O O O O O O Hf Hf Hf Hf Hf Hf Hf O O Hf Hf Hf Hf Hf Hf Hf Hf Hf Hf O O O O O Hf O O O Hf O O Hf O O O O O O O O O O O O O Hf O O Hf O O O O O Hf O O O O O O V O O O O V O O O W O V W O V V O O O O O O O V O O O O", "tags": "00000110011001011111111110001000100000011011111001110100100101001111111022111212111212111222212111111221221221112122111222122212221122221112211211111111111111111111111111111", "positions_angstrom": [[9.438, 1.567, 7.308], [3.667, 6.087, 7.467], [10.252, 8.343, 5.687], [7.912, 2.169, 7.461], [0.241, 3.894, 8.589], [0.578, 8.592, 14.771], [0.728, 1.424, 19.479], [0.986, 3.529, 7.215], [6.335, 0.138, 7.222], [6.238, 6.194, 11.977], [5.61, 0.685, 11.531], [3.45, 8.221, 8.99], [4.907, 9.695, 5.33], [10.444, 0.641, 11.419], [9.073, 8.654, 8.187], [0.937, 5.132, 12.718], [1.846, 5.859, 11.584], [9.138, 4.407, 10.613], [1.043, 5.717, 10.21], [4.043, 3.368, 13.41], [3.573, 9.708, 12.48], [6.276, 7.218, 10.727], [8.544, 3.592, 11.866], [2.025, 7.418, 11.921], [10.224, 5.015, 9.597], [6.342, 1.71, 7.577], [2.511, 9.424, 8.4], [1.383, 8.343, 5.891], [7.789, 9.106, 15.666], [2.467, 2.821, 7.338], [5.47, 8.047, 7.271], [5.261, 2.635, 6.761], [7.848, 4.492, 12.992], [9.355, 0.16, 6.527], [1.267, 4.969, 6.541], [10.402, 2.577, 6.452], [9.43, 6.233, 8.927], [3.481, 10.419, 5.742], [10.253, 1.352, 8.702], [1.728, 10.3, 9.506], [5.475, 6.594, 9.444], [2.72, 5.62, 6.221], [3.545, 3.59, 11.876], [9.886, 2.982, 12.565], [6.023, 1.808, 9.158], [5.546, 8.616, 11.069], [0.881, 3.506, 12.882], [7.583, 8.795, 5.942], [6.082, 9.27, 6.407], [5.981, 2.039, 10.742], [5.157, 9.769, 12.111], [9.16, 7.786, 9.5], [2.229, 6.995, 5.457], [8.413, 10.413, 13.054], [9.071, 9.065, 6.598], [2.196, 9.582, 5.172], [10.342, 1.11, 14.236], [1.453, 8.596, 7.497], [3.56, 4.339, 5.554], [7.818, 7.601, 10.377], [3.37, 10.364, 7.382], [10.099, 8.975, 10.218], [4.518, 7.212, 8.279], [3.714, 2.834, 6.241], [4.24, 7.245, 13.463], [7.657, 6.902, 14.136], [10.026, 0.164, 12.938], [6.862, 5.704, 13.402], [2.029, 2.924, 11.832], [0.159, 0.054, 9.899], [4.727, 3.05, 10.945], [3.457, 1.497, 5.311], [0.416, 9.888, 22.802], [3.92, 2.114, 23.01], [9.121, 8.817, 21.131], [6.81, 0.86, 15.281], [3.218, 0.45, 18.999], [7.419, 0.642, 24.39], [2.381, 0.843, 21.25], [7.415, 9.888, 22.803], [9.148, 3.483, 21.188], [3.773, 3.018, 19.352], [2.056, 3.405, 21.099], [5.667, 7.049, 24.821], [5.779, 7.432, 18.771], [3.918, 0.641, 24.389], [7.361, 4.98, 20.673], [7.373, 10.203, 20.673], [2.026, 7.762, 19.282], [2.167, 8.48, 23.286], [9.168, 3.233, 23.306], [9.166, 4.607, 24.775], [2.168, 1.792, 24.826], [7.085, 10.454, 17.306], [5.667, 8.479, 23.286], [5.782, 2.355, 19.115], [0.351, 10.22, 20.765], [3.899, 4.625, 20.717], [0.438, 4.947, 20.535], [9.189, 2.436, 19.479], [4.064, 9.88, 20.738], [7.416, 5.899, 24.4], [3.916, 5.899, 24.4], [5.821, 8.827, 21.197], [9.166, 7.048, 24.821], [5.666, 9.853, 24.753], [0.287, 9.279, 13.314], [2.165, 4.607, 24.775], [5.668, 3.231, 23.307], [5.403, 0.996, 17.675], [2.42, 5.94, 20.389], [7.428, 9.059, 18.958], [0.417, 5.898, 24.399], [8.872, 5.111, 16.043], [3.915, 4.639, 22.821], [0.418, 0.642, 24.389], [9.052, 7.544, 17.399], [6.649, 6.582, 16.69], [4.439, 6.25, 17.748], [0.416, 4.64, 22.819], [5.667, 4.607, 24.774], [7.418, 4.641, 22.82], [4.064, 8.266, 19.559], [0.417, 2.117, 23.01], [9.17, 9.852, 24.754], [2.166, 7.048, 24.819], [1.037, 1.687, 16.734], [3.917, 7.362, 23.004], [0.416, 7.362, 23.002], [9.167, 8.478, 23.286], [5.431, 9.0, 17.33], [5.403, 5.892, 20.313], [2.169, 3.231, 23.306], [9.168, 1.791, 24.828], [7.417, 7.362, 23.003], [7.419, 2.117, 23.012], [9.161, 0.829, 20.849], [5.535, 0.797, 20.539], [9.217, 7.544, 19.454], [5.67, 1.791, 24.828], [2.168, 9.854, 24.754], [0.424, 6.504, 19.123], [9.215, 6.018, 20.917], [3.912, 9.887, 22.801], [1.428, 3.228, 14.384], [2.999, 8.168, 13.179], [5.677, 3.841, 17.279], [10.136, 7.31, 14.967], [7.42, 2.553, 11.311], [0.002, 3.836, 19.01], [7.27, 10.076, 14.364], [5.711, 3.488, 21.137], [7.474, 3.601, 19.199], [3.607, 10.344, 15.841], [8.561, 6.767, 15.856], [3.62, 2.364, 15.884], [10.411, 0.832, 16.025], [5.266, 5.292, 16.406], [2.62, 8.711, 17.565], [2.363, 1.816, 19.866], [3.855, 9.91, 17.324], [5.887, 9.464, 13.539], [0.367, 9.626, 15.993], [5.907, 5.131, 14.61], [8.974, 0.966, 17.008], [7.516, 1.115, 19.035], [7.489, 6.477, 19.269], [3.301, 5.147, 11.481], [3.109, 3.47, 14.905], [2.098, 8.809, 21.097], [2.127, 8.131, 14.701], [3.539, 5.01, 15.678], [0.342, 9.023, 19.208]]}, "structure_after_r2SCAN": {"cell_angstrom": [10.5, 10.5, 30.0], "elements": "Si O O O O Si O Si O O O O O O O O Si O O O O Si Si O Si Si Si Si O O O O O O O O O Si O O O Si Si O O O Si O Si Si Si Si O O Si O O O O O O O Si Si O O Si Si O Si O O O O O O O Hf O O O O O O Hf Hf Hf Hf Hf Hf Hf O O Hf Hf Hf Hf Hf Hf Hf Hf Hf Hf O O O O O Hf O O O Hf O O Hf O O O O O O O O O O O O O Hf O O Hf O O O O O Hf O O O O O O V O O O O V O O O W O V W O V V O O O O O O O V O O O O", "tags": "00000110011001011111111110001000100000011011111001110100100101001111111022111212111212111222212111111221221221112122111222122212221122221112211211111111111111111111111111111", "positions_angstrom": [[9.438, 1.567, 7.308], [3.667, 6.087, 7.467], [10.252, 8.343, 5.687], [7.912, 2.169, 7.461], [0.241, 3.894, 8.589], [0.725, 8.592, 14.581], [1.179, 1.977, 19.288], [0.986, 3.529, 7.215], [6.335, 0.138, 7.222], [6.293, 6.231, 11.929], [5.862, 0.641, 11.443], [3.45, 8.221, 8.99], [4.907, 9.695, 5.33], [10.608, 0.76, 11.312], [9.073, 8.654, 8.187], [0.946, 5.155, 12.68], [1.903, 5.837, 11.564], [9.275, 4.435, 10.696], [1.123, 5.74, 10.165], [4.026, 3.538, 13.654], [3.756, 9.778, 12.465], [6.308, 7.229, 10.665], [8.604, 3.655, 11.932], [2.182, 7.39, 11.889], [10.277, 5.041, 9.6], [6.342, 1.71, 7.577], [2.511, 9.424, 8.4], [1.383, 8.343, 5.891], [8.079, 9.351, 15.543], [2.467, 2.821, 7.338], [5.47, 8.047, 7.271], [5.261, 2.635, 6.761], [7.89, 4.588, 13.022], [9.355, 0.16, 6.527], [1.267, 4.969, 6.541], [10.402, 2.577, 6.452], [9.43, 6.233, 8.927], [3.481, 10.419, 5.742], [10.253, 1.352, 8.702], [1.765, 10.328, 9.484], [5.5, 6.571, 9.41], [2.72, 5.62, 6.221], [3.57, 3.556, 12.085], [9.888, 3.032, 12.732], [6.011, 1.918, 9.16], [5.55, 8.613, 10.972], [0.891, 3.558, 13.063], [7.583, 8.795, 5.942], [6.082, 9.27, 6.407], [6.051, 2.08, 10.76], [5.334, 9.774, 12.056], [9.195, 7.802, 9.499], [2.229, 6.995, 5.457], [8.743, 10.683, 13.068], [9.071, 9.065, 6.598], [2.196, 9.582, 5.172], [11.022, 1.167, 14.006], [1.453, 8.596, 7.497], [3.56, 4.339, 5.554], [7.85, 7.632, 10.364], [3.37, 10.364, 7.382], [10.122, 9.024, 10.199], [4.518, 7.212, 8.279], [3.714, 2.834, 6.241], [4.415, 7.333, 13.424], [7.812, 7.073, 14.007], [10.354, 0.256, 12.829], [6.967, 5.864, 13.356], [2.068, 2.875, 12.116], [0.199, 0.086, 9.84], [4.745, 2.935, 11.196], [3.457, 1.497, 5.311], [0.892, 10.478, 22.575], [4.397, 2.704, 22.784], [9.592, 9.382, 20.893], [6.975, 1.06, 15.046], [3.67, 1.014, 18.833], [7.896, 1.231, 24.164], [2.852, 1.426, 21.089], [7.891, 10.477, 22.577], [9.613, 4.069, 20.974], [4.23, 3.535, 19.205], [2.502, 3.976, 20.895], [6.143, 7.638, 24.595], [6.184, 7.969, 18.573], [4.395, 1.23, 24.163], [7.815, 5.544, 20.456], [7.859, 10.75, 20.434], [2.505, 8.33, 19.024], [2.644, 9.069, 23.06], [9.644, 3.822, 23.08], [9.642, 5.196, 24.549], [2.645, 2.381, 24.599], [7.479, 10.938, 17.091], [6.144, 9.068, 23.06], [6.252, 2.896, 18.926], [0.805, 10.762, 20.524], [4.344, 5.182, 20.5], [0.928, 5.519, 20.302], [9.655, 3.014, 19.303], [4.533, 10.452, 20.516], [7.893, 6.488, 24.174], [4.393, 6.488, 24.174], [6.301, 9.388, 20.962], [9.643, 7.637, 24.595], [6.142, 10.442, 24.527], [0.467, 9.275, 13.12], [2.642, 5.196, 24.548], [6.145, 3.82, 23.08], [5.817, 1.526, 17.483], [2.88, 6.508, 20.195], [7.889, 9.596, 18.711], [0.893, 6.487, 24.173], [8.909, 5.288, 15.981], [4.392, 5.228, 22.594], [0.895, 1.231, 24.163], [9.378, 7.763, 17.19], [6.841, 6.994, 16.591], [4.622, 6.834, 17.651], [0.893, 5.229, 22.593], [6.143, 5.196, 24.548], [7.894, 5.23, 22.594], [4.507, 8.822, 19.382], [0.894, 2.706, 22.784], [9.647, 10.441, 24.528], [2.642, 7.637, 24.593], [1.507, 1.455, 16.674], [4.394, 7.952, 22.778], [0.893, 7.951, 22.776], [9.644, 9.067, 23.06], [5.817, 9.539, 17.147], [5.833, 6.43, 20.073], [2.646, 3.82, 23.08], [9.645, 2.38, 24.602], [7.893, 7.951, 22.777], [7.896, 2.706, 22.785], [9.614, 1.396, 20.642], [6.039, 1.345, 20.33], [9.69, 8.066, 19.208], [6.147, 2.38, 24.602], [2.645, 10.443, 24.528], [0.915, 7.056, 18.876], [9.7, 6.58, 20.67], [4.389, 10.476, 22.575], [1.397, 3.565, 14.626], [3.161, 8.22, 13.096], [5.873, 4.366, 17.249], [10.306, 7.294, 14.744], [7.471, 2.662, 11.31], [0.485, 4.38, 18.792], [7.506, 10.236, 14.231], [6.187, 4.057, 20.919], [7.933, 4.166, 18.984], [4.138, 10.86, 15.507], [8.726, 6.952, 15.732], [3.547, 2.854, 16.253], [10.828, 0.876, 15.801], [5.36, 5.766, 16.35], [3.075, 9.371, 17.344], [2.822, 2.364, 19.695], [4.308, 10.554, 17.04], [6.2, 9.45, 13.392], [0.458, 9.624, 15.789], [5.977, 5.437, 14.592], [9.327, 1.264, 16.549], [8.011, 1.674, 18.752], [7.904, 7.081, 19.144], [3.325, 5.059, 11.522], [3.089, 3.84, 15.12], [2.543, 9.391, 20.85], [2.292, 8.185, 14.617], [3.603, 5.435, 15.714], [0.786, 9.571, 18.954]]}, "run_times": ["melt and quench of 2 cells with the learned potential PET-MAD, 64 runs (173 atoms): 3,516 to 6,441 s each on 4 vCPUs (AMD EPYC).", "r²SCAN relaxation, 128 runs (173 atoms): 107 to 1,546 s each on 16 vCPUs (AMD EPYC, Intel Xeon).", "HSE06 single point, 4 runs (173 atoms): 647 to 3,188 s each on 16 vCPUs (AMD EPYC, Intel Xeon)."]}